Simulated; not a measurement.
{"series": "the step X• + H₂ → X–H + H (X is the site's own atom), at the dangling bonds in a stack of Al₂O₃ on Si(001)", "what_changes": "the site", "about": "These values are gathered from the members' own records, and the series may have further members that aren't given here. A pair of members is compared in the methods that have both. The methods disagree on it if two put it in opposite orders, each by more than any stated margin, and it's otherwise too close to tell if one is within that margin. Signs are counted likewise. A percentage is null where the mean size is within the margin. Agreement between methods doesn't show that they're right.", "quantities": [{"quantity": "the barrier from the start, in eV", "methods_and_checks": ["Plane-wave PAW DFT, with waves that fade out about a cutoff of 510 eV and end at 561, the one k-point (¼, ¼, ¼) and 0.01 eV of Gaussian smearing. A learned potential proposed each route, and r²SCAN and HSE06 each relaxed its ends and its elastic band, unless a member's note says otherwise. The other hybrids are single points on HSE06's path, and the other functionals on r²SCAN's. Each member has its own lowest route, so the partner atoms can differ, as well as what the series changes. A route has a start and an end. Each is this route's own local minimum, with the reactants or the products side by side, and their lowest form can lie well under it. A site alone was relaxed once from the clean stack's structure, with no search for lower forms. Against 10 measured activation energies of H₂'s reaction with dangling bonds and of the H's loss, with zero-point terms, HSE06 was 0.35 eV off on average (16% of their size). That missed our marks, but beat predicting no change between like cases. The others' mean misses were: HISS 0.36 eV (17%), r²SCAN 0.39 eV (18%). At the Si and Ge of a channel, its barriers counted from H₂ in the gas were on average 0.33 eV too low (21%), and its energies to free an H atom 0.48 eV too high (18%). Some of the measured barriers count from H₂ dissolved in the oxide, which could move that first error by 0.1 eV (6%) either way. Those are all in Si, SiGe, SiC or SiO₂, and no other material's, passivant's or step's energy was checked. On Al₂O₃ on Si(001): The disorder of so small a cell leaves a built-in field of about 0.7 V/nm in the film, in HSE06, which shifts its levels with depth."], "members": [{"member": "a dangling bond on Si, backed by three Si, at H108, 0.9 Å into the Si from interface 1, the upper (001) face of Si under Al₂O₃", "note": "In HSE06 and r²SCAN the step between the relaxed ends differs from its name, as Si97–Si98 also breaks. In HSE06 and r²SCAN the H that is given off ends bonded to Si97, and not as a free atom.", "HSE06": 0.94, "HISS": 1.04, "LC-ωPBE": 1.05, "r²SCAN": 0.94, "r²SCAN+rVV10": 0.95, "RPBE": 0.92}, {"member": "a dangling bond on Si, backed by three Si, at H126, 0.5 Å into the Si from interface 2, the lower (001) face of Si under Al₂O₃", "note": "In HSE06 and r²SCAN the H that is given off ends bonded to Si5, and not as a free atom.", "HSE06": 1.02, "HISS": 1.01, "LC-ωPBE": 0.96, "r²SCAN": 0.98, "r²SCAN+rVV10": 0.97, "RPBE": 1.07}, {"member": "a dangling bond on Si, backed by two Si and one O, at H114, 0.6 Å into the Si from interface 1, the upper (001) face of Si under Al₂O₃", "note": "In HSE06 and r²SCAN the H that is given off ends bonded to Si98, and not as a free atom. In HSE06 and r²SCAN an atom over 5 Å away moves by over 0.4 Å between the ends, so the energies may include a change in the stack itself.", "HSE06": 0.88, "HISS": 0.89, "LC-ωPBE": 0.86, "r²SCAN": 0.85, "r²SCAN+rVV10": 0.85, "RPBE": 0.74}, {"member": "a dangling bond on Si, backed by two Si and one O, at H120, 0.6 Å into the Si from interface 2, the lower (001) face of Si under Al₂O₃", "note": "In HSE06 and r²SCAN the H that is given off ends bonded to Si5, and not as a free atom.", "HSE06": 0.93, "HISS": 0.96, "LC-ωPBE": 0.93, "r²SCAN": 0.89, "r²SCAN+rVV10": 0.89, "RPBE": 0.79}], "agreement": {"margin": 0.05, "all methods": {"on_each_member's_sign": {"agree": 4, "disagree": 0}, "on_each_pair's_order": {"agree": 2, "disagree": 1, "too_close_to_tell": 3}}, "HISS against HSE06": {"on_each_member's_sign": {"agree": 4, "disagree": 0}, "on_each_pair's_order": {"agree": 2, "disagree": 0, "too_close_to_tell": 4}, "mean_difference": 0.0325, "mean_absolute_difference_as_percent_of_the_mean_size": 4.0, "mean_absolute_difference_in_changes_between_members_as_percent_of_their_mean_size": 81.4}, "LC-ωPBE against HSE06": {"on_each_member's_sign": {"agree": 4, "disagree": 0}, "on_each_pair's_order": {"agree": 2, "disagree": 1, "too_close_to_tell": 3}, "mean_difference": 0.0075, "mean_absolute_difference_as_percent_of_the_mean_size": 5.0, "mean_absolute_difference_in_changes_between_members_as_percent_of_their_mean_size": 123.3}, "r²SCAN against HSE06": {"on_each_member's_sign": {"agree": 4, "disagree": 0}, "on_each_pair's_order": {"agree": 3, "disagree": 0, "too_close_to_tell": 3}, "mean_difference": -0.0275, "mean_absolute_difference_as_percent_of_the_mean_size": 2.9, "mean_absolute_difference_in_changes_between_members_as_percent_of_their_mean_size": 30.2}, "r²SCAN+rVV10 against HSE06": {"on_each_member's_sign": {"agree": 4, "disagree": 0}, "on_each_pair's_order": {"agree": 3, "disagree": 0, "too_close_to_tell": 3}, "mean_difference": -0.0275, "mean_absolute_difference_as_percent_of_the_mean_size": 3.4, "mean_absolute_difference_in_changes_between_members_as_percent_of_their_mean_size": 44.2}, "RPBE against HSE06": {"on_each_member's_sign": {"agree": 4, "disagree": 0}, "on_each_pair's_order": {"agree": 4, "disagree": 0, "too_close_to_tell": 2}, "mean_difference": -0.0625, "mean_absolute_difference_as_percent_of_the_mean_size": 9.3, "mean_absolute_difference_in_changes_between_members_as_percent_of_their_mean_size": 160.5}}}, {"quantity": "the reverse barrier, in eV", "methods_and_checks": ["Plane-wave PAW DFT, with waves that fade out about a cutoff of 510 eV and end at 561, the one k-point (¼, ¼, ¼) and 0.01 eV of Gaussian smearing. A learned potential proposed each route, and r²SCAN and HSE06 each relaxed its ends and its elastic band, unless a member's note says otherwise. The other hybrids are single points on HSE06's path, and the other functionals on r²SCAN's. Each member has its own lowest route, so the partner atoms can differ, as well as what the series changes. A route has a start and an end. Each is this route's own local minimum, with the reactants or the products side by side, and their lowest form can lie well under it. A site alone was relaxed once from the clean stack's structure, with no search for lower forms. Against 10 measured activation energies of H₂'s reaction with dangling bonds and of the H's loss, with zero-point terms, HSE06 was 0.35 eV off on average (16% of their size). That missed our marks, but beat predicting no change between like cases. The others' mean misses were: HISS 0.36 eV (17%), r²SCAN 0.39 eV (18%). At the Si and Ge of a channel, its barriers counted from H₂ in the gas were on average 0.33 eV too low (21%), and its energies to free an H atom 0.48 eV too high (18%). Some of the measured barriers count from H₂ dissolved in the oxide, which could move that first error by 0.1 eV (6%) either way. Those are all in Si, SiGe, SiC or SiO₂, and no other material's, passivant's or step's energy was checked. On Al₂O₃ on Si(001): The disorder of so small a cell leaves a built-in field of about 0.7 V/nm in the film, in HSE06, which shifts its levels with depth."], "members": [{"member": "a dangling bond on Si, backed by three Si, at H108, 0.9 Å into the Si from interface 1, the upper (001) face of Si under Al₂O₃", "note": "In HSE06 and r²SCAN the step between the relaxed ends differs from its name, as Si97–Si98 also breaks. In HSE06 and r²SCAN the H that is given off ends bonded to Si97, and not as a free atom.", "HSE06": 1.46, "HISS": 1.7, "LC-ωPBE": 1.76, "r²SCAN": 1.52, "r²SCAN+rVV10": 1.53, "RPBE": 1.32}, {"member": "a dangling bond on Si, backed by three Si, at H126, 0.5 Å into the Si from interface 2, the lower (001) face of Si under Al₂O₃", "note": "In HSE06 and r²SCAN the H that is given off ends bonded to Si5, and not as a free atom.", "HSE06": 1.0, "HISS": 1.04, "LC-ωPBE": 1.03, "r²SCAN": 0.94, "r²SCAN+rVV10": 0.91, "RPBE": 0.93}], "agreement": {"margin": 0.05, "all methods": {"on_each_member's_sign": {"agree": 2, "disagree": 0}, "on_each_pair's_order": {"agree": 1, "disagree": 0}}, "HISS against HSE06": {"on_each_member's_sign": {"agree": 2, "disagree": 0}, "on_each_pair's_order": {"agree": 1, "disagree": 0}, "mean_difference": 0.14, "mean_absolute_difference_as_percent_of_the_mean_size": 11.4, "mean_absolute_difference_in_changes_between_members_as_percent_of_their_mean_size": 43.5}, "LC-ωPBE against HSE06": {"on_each_member's_sign": {"agree": 2, "disagree": 0}, "on_each_pair's_order": {"agree": 1, "disagree": 0}, "mean_difference": 0.165, "mean_absolute_difference_as_percent_of_the_mean_size": 13.4, "mean_absolute_difference_in_changes_between_members_as_percent_of_their_mean_size": 58.7}, "r²SCAN against HSE06": {"on_each_member's_sign": {"agree": 2, "disagree": 0}, "on_each_pair's_order": {"agree": 1, "disagree": 0}, "mean_difference": 0.0, "mean_absolute_difference_as_percent_of_the_mean_size": 4.9, "mean_absolute_difference_in_changes_between_members_as_percent_of_their_mean_size": 26.1}, "r²SCAN+rVV10 against HSE06": {"on_each_member's_sign": {"agree": 2, "disagree": 0}, "on_each_pair's_order": {"agree": 1, "disagree": 0}, "mean_difference": -0.01, "mean_absolute_difference_as_percent_of_the_mean_size": 6.5, "mean_absolute_difference_in_changes_between_members_as_percent_of_their_mean_size": 34.8}, "RPBE against HSE06": {"on_each_member's_sign": {"agree": 2, "disagree": 0}, "on_each_pair's_order": {"agree": 1, "disagree": 0}, "mean_difference": -0.105, "mean_absolute_difference_as_percent_of_the_mean_size": 8.5, "mean_absolute_difference_in_changes_between_members_as_percent_of_their_mean_size": 15.2}}}, {"quantity": "the reaction energy, in eV", "methods_and_checks": ["Plane-wave PAW DFT, with waves that fade out about a cutoff of 510 eV and end at 561, the one k-point (¼, ¼, ¼) and 0.01 eV of Gaussian smearing. A learned potential proposed each route, and r²SCAN and HSE06 each relaxed its ends and its elastic band, unless a member's note says otherwise. The other hybrids are single points on HSE06's path, and the other functionals on r²SCAN's. Each member has its own lowest route, so the partner atoms can differ, as well as what the series changes. A route has a start and an end. Each is this route's own local minimum, with the reactants or the products side by side, and their lowest form can lie well under it. A site alone was relaxed once from the clean stack's structure, with no search for lower forms. Against 10 measured activation energies of H₂'s reaction with dangling bonds and of the H's loss, with zero-point terms, HSE06 was 0.35 eV off on average (16% of their size). That missed our marks, but beat predicting no change between like cases. The others' mean misses were: HISS 0.36 eV (17%), r²SCAN 0.39 eV (18%). At the Si and Ge of a channel, its barriers counted from H₂ in the gas were on average 0.33 eV too low (21%), and its energies to free an H atom 0.48 eV too high (18%). Some of the measured barriers count from H₂ dissolved in the oxide, which could move that first error by 0.1 eV (6%) either way. Those are all in Si, SiGe, SiC or SiO₂, and no other material's, passivant's or step's energy was checked. On Al₂O₃ on Si(001): The disorder of so small a cell leaves a built-in field of about 0.7 V/nm in the film, in HSE06, which shifts its levels with depth."], "members": [{"member": "a dangling bond on Si, backed by three Si, at H108, 0.9 Å into the Si from interface 1, the upper (001) face of Si under Al₂O₃", "note": "In HSE06 and r²SCAN the step between the relaxed ends differs from its name, as Si97–Si98 also breaks. In HSE06 and r²SCAN the H that is given off ends bonded to Si97, and not as a free atom.", "HSE06": -0.51, "HISS": -0.66, "LC-ωPBE": -0.7, "r²SCAN": -0.58, "r²SCAN+rVV10": -0.59, "RPBE": -0.4}, {"member": "a dangling bond on Si, backed by three Si, at H126, 0.5 Å into the Si from interface 2, the lower (001) face of Si under Al₂O₃", "note": "In HSE06 and r²SCAN the H that is given off ends bonded to Si5, and not as a free atom.", "HSE06": 0.01, "HISS": -0.03, "LC-ωPBE": -0.06, "r²SCAN": 0.04, "r²SCAN+rVV10": 0.06, "RPBE": 0.14}], "agreement": {"margin": 0.05, "all methods": {"on_each_member's_sign": {"agree": 1, "disagree": 1}, "on_each_pair's_order": {"agree": 1, "disagree": 0}}, "HISS against HSE06": {"on_each_member's_sign": {"agree": 1, "disagree": 0, "too_close_to_tell": 1}, "on_each_pair's_order": {"agree": 1, "disagree": 0}, "mean_difference": -0.095, "mean_absolute_difference_as_percent_of_the_mean_size": 36.5, "mean_absolute_difference_in_changes_between_members_as_percent_of_their_mean_size": 21.2}, "LC-ωPBE against HSE06": {"on_each_member's_sign": {"agree": 1, "disagree": 0, "too_close_to_tell": 1}, "on_each_pair's_order": {"agree": 1, "disagree": 0}, "mean_difference": -0.13, "mean_absolute_difference_as_percent_of_the_mean_size": 50.0, "mean_absolute_difference_in_changes_between_members_as_percent_of_their_mean_size": 23.1}, "r²SCAN against HSE06": {"on_each_member's_sign": {"agree": 1, "disagree": 0, "too_close_to_tell": 1}, "on_each_pair's_order": {"agree": 1, "disagree": 0}, "mean_difference": -0.02, "mean_absolute_difference_as_percent_of_the_mean_size": 19.2, "mean_absolute_difference_in_changes_between_members_as_percent_of_their_mean_size": 19.2}, "r²SCAN+rVV10 against HSE06": {"on_each_member's_sign": {"agree": 1, "disagree": 0, "too_close_to_tell": 1}, "on_each_pair's_order": {"agree": 1, "disagree": 0}, "mean_difference": -0.015, "mean_absolute_difference_as_percent_of_the_mean_size": 25.0, "mean_absolute_difference_in_changes_between_members_as_percent_of_their_mean_size": 25.0}, "RPBE against HSE06": {"on_each_member's_sign": {"agree": 1, "disagree": 0, "too_close_to_tell": 1}, "on_each_pair's_order": {"agree": 1, "disagree": 0}, "mean_difference": 0.12, "mean_absolute_difference_as_percent_of_the_mean_size": 46.2, "mean_absolute_difference_in_changes_between_members_as_percent_of_their_mean_size": 3.8}}}, {"quantity": "the top's height over the separated reactants, with the site neutral, any molecule in the gas and any carrier at the band edge of Si, in eV", "methods_and_checks": ["Plane-wave PAW DFT, with waves that fade out about a cutoff of 510 eV and end at 561, the one k-point (¼, ¼, ¼) and 0.01 eV of Gaussian smearing. A learned potential proposed each route, and r²SCAN and HSE06 each relaxed its ends and its elastic band, unless a member's note says otherwise. The other hybrids are single points on HSE06's path, and the other functionals on r²SCAN's. Each member has its own lowest route, so the partner atoms can differ, as well as what the series changes. A route has a start and an end. Each is this route's own local minimum, with the reactants or the products side by side, and their lowest form can lie well under it. A site alone was relaxed once from the clean stack's structure, with no search for lower forms. Against 10 measured activation energies of H₂'s reaction with dangling bonds and of the H's loss, with zero-point terms, HSE06 was 0.35 eV off on average (16% of their size). That missed our marks, but beat predicting no change between like cases. The others' mean misses were: HISS 0.36 eV (17%), r²SCAN 0.39 eV (18%). At the Si and Ge of a channel, its barriers counted from H₂ in the gas were on average 0.33 eV too low (21%), and its energies to free an H atom 0.48 eV too high (18%). Some of the measured barriers count from H₂ dissolved in the oxide, which could move that first error by 0.1 eV (6%) either way. Those are all in Si, SiGe, SiC or SiO₂, and no other material's, passivant's or step's energy was checked. On Al₂O₃ on Si(001): The disorder of so small a cell leaves a built-in field of about 0.7 V/nm in the film, in HSE06, which shifts its levels with depth."], "members": [{"member": "a dangling bond on Si, backed by three Si, at H108, 0.9 Å into the Si from interface 1, the upper (001) face of Si under Al₂O₃", "note": "In HSE06 and r²SCAN the step between the relaxed ends differs from its name, as Si97–Si98 also breaks. In HSE06 and r²SCAN the H that is given off ends bonded to Si97, and not as a free atom.", "HSE06": 1.33, "HISS": 1.39, "LC-ωPBE": 1.41, "r²SCAN": 1.27, "r²SCAN+rVV10": 1.17, "RPBE": 1.6}, {"member": "a dangling bond on Si, backed by three Si, at H126, 0.5 Å into the Si from interface 2, the lower (001) face of Si under Al₂O₃", "note": "In HSE06 and r²SCAN the H that is given off ends bonded to Si5, and not as a free atom.", "HSE06": 1.17, "HISS": 1.13, "LC-ωPBE": 1.1, "r²SCAN": 1.09, "r²SCAN+rVV10": 0.98, "RPBE": 1.47}, {"member": "a dangling bond on Si, backed by two Si and one O, at H114, 0.6 Å into the Si from interface 1, the upper (001) face of Si under Al₂O₃", "note": "In HSE06 and r²SCAN the H that is given off ends bonded to Si98, and not as a free atom. In HSE06 and r²SCAN an atom over 5 Å away moves by over 0.4 Å between the ends, so the energies may include a change in the stack itself.", "HSE06": 1.08, "HISS": 1.04, "LC-ωPBE": 1.02, "r²SCAN": 0.97, "r²SCAN+rVV10": 0.87, "RPBE": 1.21}, {"member": "a dangling bond on Si, backed by two Si and one O, at H120, 0.6 Å into the Si from interface 2, the lower (001) face of Si under Al₂O₃", "note": "In HSE06 and r²SCAN the H that is given off ends bonded to Si5, and not as a free atom.", "HSE06": 1.06, "HISS": 1.05, "LC-ωPBE": 1.05, "r²SCAN": 0.97, "r²SCAN+rVV10": 0.87, "RPBE": 1.22}], "agreement": {"margin": 0.05, "all methods": {"on_each_member's_sign": {"agree": 4, "disagree": 0}, "on_each_pair's_order": {"agree": 4, "disagree": 0, "too_close_to_tell": 2}}, "HISS against HSE06": {"on_each_member's_sign": {"agree": 4, "disagree": 0}, "on_each_pair's_order": {"agree": 5, "disagree": 0, "too_close_to_tell": 1}, "mean_difference": -0.0075, "mean_absolute_difference_as_percent_of_the_mean_size": 3.2, "mean_absolute_difference_in_changes_between_members_as_percent_of_their_mean_size": 36.7}, "LC-ωPBE against HSE06": {"on_each_member's_sign": {"agree": 4, "disagree": 0}, "on_each_pair's_order": {"agree": 4, "disagree": 0, "too_close_to_tell": 2}, "mean_difference": -0.015, "mean_absolute_difference_as_percent_of_the_mean_size": 4.7, "mean_absolute_difference_in_changes_between_members_as_percent_of_their_mean_size": 55.6}, "r²SCAN against HSE06": {"on_each_member's_sign": {"agree": 4, "disagree": 0}, "on_each_pair's_order": {"agree": 5, "disagree": 0, "too_close_to_tell": 1}, "mean_difference": -0.085, "mean_absolute_difference_as_percent_of_the_mean_size": 7.3, "mean_absolute_difference_in_changes_between_members_as_percent_of_their_mean_size": 17.8}, "r²SCAN+rVV10 against HSE06": {"on_each_member's_sign": {"agree": 4, "disagree": 0}, "on_each_pair's_order": {"agree": 5, "disagree": 0, "too_close_to_tell": 1}, "mean_difference": -0.188, "mean_absolute_difference_as_percent_of_the_mean_size": 16.2, "mean_absolute_difference_in_changes_between_members_as_percent_of_their_mean_size": 16.7}, "RPBE against HSE06": {"on_each_member's_sign": {"agree": 4, "disagree": 0}, "on_each_pair's_order": {"agree": 5, "disagree": 0, "too_close_to_tell": 1}, "mean_difference": 0.215, "mean_absolute_difference_as_percent_of_the_mean_size": 18.5, "mean_absolute_difference_in_changes_between_members_as_percent_of_their_mean_size": 68.9}}}, {"quantity": "the reaction energy between the separated reactants and products, in eV", "methods_and_checks": ["Plane-wave PAW DFT, with waves that fade out about a cutoff of 510 eV and end at 561, the one k-point (¼, ¼, ¼) and 0.01 eV of Gaussian smearing. A learned potential proposed each route, and r²SCAN and HSE06 each relaxed its ends and its elastic band, unless a member's note says otherwise. The other hybrids are single points on HSE06's path, and the other functionals on r²SCAN's. Each member has its own lowest route, so the partner atoms can differ, as well as what the series changes. A route has a start and an end. Each is this route's own local minimum, with the reactants or the products side by side, and their lowest form can lie well under it. A site alone was relaxed once from the clean stack's structure, with no search for lower forms. Against 10 measured activation energies of H₂'s reaction with dangling bonds and of the H's loss, with zero-point terms, HSE06 was 0.35 eV off on average (16% of their size). That missed our marks, but beat predicting no change between like cases. The others' mean misses were: HISS 0.36 eV (17%), r²SCAN 0.39 eV (18%). At the Si and Ge of a channel, its barriers counted from H₂ in the gas were on average 0.33 eV too low (21%), and its energies to free an H atom 0.48 eV too high (18%). Some of the measured barriers count from H₂ dissolved in the oxide, which could move that first error by 0.1 eV (6%) either way. Those are all in Si, SiGe, SiC or SiO₂, and no other material's, passivant's or step's energy was checked. On Al₂O₃ on Si(001): The disorder of so small a cell leaves a built-in field of about 0.7 V/nm in the film, in HSE06, which shifts its levels with depth."], "members": [{"member": "a dangling bond on Si, backed by three Si, at H108, 0.9 Å into the Si from interface 1, the upper (001) face of Si under Al₂O₃", "note": "In HSE06 and r²SCAN the step between the relaxed ends differs from its name, as Si97–Si98 also breaks. In HSE06 and r²SCAN the H that is given off ends bonded to Si97, and not as a free atom.", "HSE06": 1.38, "HISS": 1.28, "LC-ωPBE": 1.22, "r²SCAN": 1.51, "r²SCAN+rVV10": 1.48, "RPBE": 1.69}, {"member": "a dangling bond on Si, backed by three Si, at H126, 0.5 Å into the Si from interface 2, the lower (001) face of Si under Al₂O₃", "note": "In HSE06 and r²SCAN the H that is given off ends bonded to Si5, and not as a free atom.", "HSE06": 1.06, "HISS": 0.99, "LC-ωPBE": 0.93, "r²SCAN": 1.18, "r²SCAN+rVV10": 1.15, "RPBE": 1.25}, {"member": "a dangling bond on Si, backed by two Si and one O, at H114, 0.6 Å into the Si from interface 1, the upper (001) face of Si under Al₂O₃", "note": "In HSE06 and r²SCAN the H that is given off ends bonded to Si98, and not as a free atom. In HSE06 and r²SCAN an atom over 5 Å away moves by over 0.4 Å between the ends, so the energies may include a change in the stack itself.", "HSE06": 1.1, "HISS": 1.0, "LC-ωPBE": 0.96, "r²SCAN": 1.24, "r²SCAN+rVV10": 1.21, "RPBE": 1.4}, {"member": "a dangling bond on Si, backed by two Si and one O, at H120, 0.6 Å into the Si from interface 2, the lower (001) face of Si under Al₂O₃", "note": "In HSE06 and r²SCAN the H that is given off ends bonded to Si5, and not as a free atom.", "HSE06": 1.04, "HISS": 0.95, "LC-ωPBE": 0.91, "r²SCAN": 1.16, "r²SCAN+rVV10": 1.13, "RPBE": 1.3}], "agreement": {"margin": 0.05, "all methods": {"on_each_member's_sign": {"agree": 4, "disagree": 0}, "on_each_pair's_order": {"agree": 3, "disagree": 0, "too_close_to_tell": 3}}, "HISS against HSE06": {"on_each_member's_sign": {"agree": 4, "disagree": 0}, "on_each_pair's_order": {"agree": 3, "disagree": 0, "too_close_to_tell": 3}, "mean_difference": -0.09, "mean_absolute_difference_as_percent_of_the_mean_size": 7.9, "mean_absolute_difference_in_changes_between_members_as_percent_of_their_mean_size": 9.4}, "LC-ωPBE against HSE06": {"on_each_member's_sign": {"agree": 4, "disagree": 0}, "on_each_pair's_order": {"agree": 3, "disagree": 0, "too_close_to_tell": 3}, "mean_difference": -0.14, "mean_absolute_difference_as_percent_of_the_mean_size": 12.2, "mean_absolute_difference_in_changes_between_members_as_percent_of_their_mean_size": 9.4}, "r²SCAN against HSE06": {"on_each_member's_sign": {"agree": 4, "disagree": 0}, "on_each_pair's_order": {"agree": 4, "disagree": 0, "too_close_to_tell": 2}, "mean_difference": 0.127, "mean_absolute_difference_as_percent_of_the_mean_size": 11.1, "mean_absolute_difference_in_changes_between_members_as_percent_of_their_mean_size": 6.6}, "r²SCAN+rVV10 against HSE06": {"on_each_member's_sign": {"agree": 4, "disagree": 0}, "on_each_pair's_order": {"agree": 4, "disagree": 0, "too_close_to_tell": 2}, "mean_difference": 0.0975, "mean_absolute_difference_as_percent_of_the_mean_size": 8.5, "mean_absolute_difference_in_changes_between_members_as_percent_of_their_mean_size": 6.6}, "RPBE against HSE06": {"on_each_member's_sign": {"agree": 4, "disagree": 0}, "on_each_pair's_order": {"agree": 4, "disagree": 0, "too_close_to_tell": 2}, "mean_difference": 0.265, "mean_absolute_difference_as_percent_of_the_mean_size": 23.1, "mean_absolute_difference_in_changes_between_members_as_percent_of_their_mean_size": 37.7}}}]}